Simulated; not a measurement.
{"formula": "Fe3Co5", "space_group": "R-3m", "property": "optical response and colour of a metal", "method": {"name": "r²SCAN", "program": "dft", "known_error": "In our tests on 21 metals, its reflectance near 633 nm missed the measured one by 4 percentage points in the median, but by 19 to 28 in copper, TiN and AuAl₂, and in an earlier test by 38 in VN."}, "notes": ["The spectrum is that of independent particles, without local fields or spin–orbit coupling. The free electrons' damping isn't calculated, but taken as 0.1 eV. The transitions between bands are smeared by 0.1 eV, and their lifetimes, which would smooth peaks and dips, are left out.", "A reflectance is a flat surface's at normal incidence, and the colour is that of its mirror reflection in daylight. They and ε are means over polarisations. The film is free-standing and has that mean ε, and the sunlight is AM1.5G. The sphere is far smaller than the wavelength, and a value for a range is a mean over photon energy. The dip is the lowest clear local minimum from 390 to 750 nm, and its place is only rough.", "These are the figures of the magnetic order that is given, and can change much with that order. The plasma energy and colour can be far off if the moments are false.", "The lowest plasmon is taken as the first energy at which ε₁ rises through zero with an ε₂ under 2, or under 5 if that zero is sharp. The strongest peak of energy loss can lie far higher. Over 8 eV ε₁ often grazes zero, so the plasmon can be many eV wide, and another zero could have counted. Its energy hasn't been tested against measurement.", "The remaining notes are on the crystal's structure and ground state.", "r²SCAN puts the magnetic metals Cr, Fe and Co too low in energy beside many of their compounds, so one that has been made can seem unstable, most of all where that element is among its competing phases.", "r²SCAN can give a metal moments that are too large, or that the real one lacks, and can choose the wrong order."], "structure": {"cell": {"a": 3.997, "c": 19.585}, "sites": [["Fe", "3a", 0, 0, 0], ["Fe", "6c", 0, 0, 0.2496], ["Co", "3b", 0, 0, 0.5], ["Co", "6c", 0, 0, 0.1248], ["Co", "6c", 0, 0, 0.3751]], "relaxed_in": "r²SCAN", "starting_structure": "a calculated one from the Alexandria database"}, "values": {"unscreened_plasma_energy_of_free_electrons_eV": 7.17, "polarisation_of_plasmon_and_onset": "none, as they are those of the mean ε", "lowest_plasmon_eV": 8.81, "interband_onset_eV": null, "reflectance_percent": {"450 nm": 49, "550 nm": 49, "633 nm": 54, "650 nm": 55}, "permittivity_at_633_nm": {"ε1": -2.4, "ε2": 17}, "dip_in_reflectance": {"wavelength_nm": 540, "reflectance_percent": 49}, "interband_ε2": {"0.5 eV": 22, "0.75 eV": 18, "1 eV": 15, "1.25 eV": 10, "1.5 eV": 14, "2 eV": 16, "3 eV": 20, "5 eV": 4.6}, "plasmonic_quality_−ε1/ε2_at_633_nm": 0.14, "colour_CIELAB": {"L*": 77, "a*": 3, "b*": 1, "C*": 3}, "sunlight_absorbed_by_an_opaque_piece_percent": 35, "daylight_through_a_10_nm_film_percent": 27, "width_of_hyperbolic_range_eV": 0.0, "absorption_of_a_small_sphere_in_water_um2_per_um3": {"400 to 700 nm": 14, "700 to 1350 nm": 6.1}, "mean_interband_ε2_from_800_to_2500_nm": 15}, "ground_state": {"method": "r²SCAN", "program": "dft", "energy_above_hull_meV_per_atom": 19, "magnetic_order": "ferromagnetic"}, "notes_on_the_results": {"notes": ["The mean ε₁ first rises through zero at 2.23 eV, but with an ε₂ of 16 that is too damped to count as a plasmon. The lowest zero that is sharp, or has little loss, is the plasmon at 8.81 eV.", "Up to 8 eV, the mean ε₂ of the transitions between bands has local peaks of 21 at 3.3 eV and 7.9 at 7.4 eV. It is already over 1 at 0.3 eV, the lowest energy that is looked at, so no onset is given. A clear window, in which it stays under 1 just above the plasmon, is looked for only where the plasmon lies under 5 eV.", "The absorption of a small sphere of it in water has no strong, clear peak between 0.5 and 5 eV, but rises to 105 μm² per μm³ by 5 eV. The sphere's plasmon needs ε₁ near −3.5 and a small ε₂."]}, "run_times": {"this_property": ["r²SCAN single point with independent-particle optics (8 atoms, 1,323 k-points, 149 bands, k·p interpolation between the k-points, spin-polarised): 2.0 min on 16 vCPUs (AMD EPYC)."]}}